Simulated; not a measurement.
{"formula": "Ni2NbSn", "space_group": "Fm-3m", "property": "relaxed structure and ground state", "method": {"name": "optB88-vdW", "program": "VASP 6.6.1", "in_general": "The crystal is relaxed with density functional theory in VASP, a plane-wave PAW code, using optB88-vdW, a nonlocal van der Waals functional, with spin. DFT starts from a learned potential's guess (PET-MAD or PET-OMat) where that lies near the starting structure, and from the starting structure too where the guess goes far. A few collinear magnetic orders are tried wherever a moment survives, and the relaxation keeps the starting symmetry unless such an order lowers it. All this is at 0 K, for perfectly ordered crystals, without zero-point energy, spin–orbit coupling or a Hubbard U. VASP gives the energies, forces and stresses, and our own optimiser moves the atoms and the cell, with the stress corrected for the finite cutoff."}, "structure": {"cell": {"a": 6.194}, "sites": [["Ni", "8c", 0.25, 0.25, 0.25], ["Nb", "4a", 0, 0, 0], ["Sn", "4b", 0.5, 0.5, 0.5]], "relaxed_in": "optB88-vdW", "starting_structure": "a measured one from the Crystallography Open Database", "before_relaxation": {"space_group": "Fm-3m", "cell": {"a": 6.179}, "sites": [["Ni", "8c", 0.25, 0.25, 0.25], ["Nb", "4a", 0, 0, 0], ["Sn", "4b", 0.5, 0.5, 0.5]]}}, "values": {"volume_Å3_per_atom": 14.85, "density_g_per_cm3": 9.2, "formation_energy_eV_per_atom": -0.189, "band_gap_eV": 0.0, "magnetic_order": "none"}, "measured": ["Measured at an unlisted temperature: a = 6.179 Å (Wernick et al., Materials Letters 2, 90, 1983; COD 1539316). The relaxed volume is 0.7% larger."], "notes_on_the_results": {"notes": ["Relaxed Ni₂NbSn: space group Fm-3m, 4 atoms in the primitive cell, 14.85 Å³ per atom, 9.20 g/cm³", "Neighbours: Ni has 4 Nb at 2.68 Å, 4 Sn at 2.68 Å and 6 Ni at 3.10 Å. Nb has 8 Ni at 2.68 Å and 6 Sn at 3.10 Å. Sn has 8 Ni at 2.68 Å and 6 Nb at 3.10 Å.", "Formation energy: −0.189 eV per atom, from ferromagnetic fcc Ni (space group Fm-3m), bcc Nb (space group Im-3m) and grey Sn (space group Fd-3m).", "Magnetism: no moments. No lower state came from starting with parallel or opposed spins.", "Band gap (optB88-vdW): none, so it is a metal. The density of states at the Fermi level, averaged over about 0.1 eV, is 0.60 per eV per atom."]}, "run_times": {"this_calculation": ["VASP, optB88-vdW single point, 9 runs (light settings): from 22 s (4 atoms, 432 k-points) to 2.4 min (8 atoms, 256 k-points, spin-polarised) on 16 vCPUs, summing to 11 min.", "The learned potential PET-OMat, finite-difference Hessian to precondition DFT's relaxation, 2 runs (4 atoms): 9 to 10 s each on 4 vCPUs (Intel Xeon).", "VASP, optB88-vdW relaxation, 2 runs (4 atoms, 3 steps): 67 s (7×7×7 k-mesh) and 3.0 min (12×12×12 k-mesh) on 16 vCPUs (AMD EPYC).", "VASP, optB88-vdW single point with band energies (4 atoms, 9×9×9 k-mesh, bands at 72 k-points): 69 s on 16 vCPUs (AMD EPYC).", "Together these used 4.3 vCPU-hours."]}}